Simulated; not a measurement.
{"formula": "CsBr", "space_group": "Pm-3m", "property": "sound speeds, the Debye temperature, and rough estimates of the thermal conductivity", "method": {"name": "Christoffel's equation for sound, starting from the crystal as relaxed in PBE", "program": "dft", "run_in": "PBE", "by_quantity": ["Debye temperature, longitudinal speed of sound, transverse speed of sound: PBE, from the elastic constants"], "in_general": "The elastic constants, from strained cells in the ground state's own method, give the speeds and the Debye temperature. Cahill's model gives the conductivity of a glass, and Slack's formula a rough one for the crystal, with no scattering calculated and the anharmonicity guessed from Poisson's ratio. In our test on 51 measured crystals, with r²SCAN's elastic constants, Slack's was typically off by a factor of 2.6, either way. The ground state's own program gives the stresses. Our own scripts fit the elastic constants to them, and apply the published formulas."}, "structure": {"cell": {"a": 4.39}, "sites": [["Cs", "1a", 0, 0, 0], ["Br", "1b", 0.5, 0.5, 0.5]], "relaxed_in": "PBE", "starting_structure": "a measured one from the Crystallography Open Database"}, "values": {"longitudinal_sound_speed_of_a_polycrystal_in_km/s": 2.24, "shear_sound_speed_of_a_polycrystal_in_km/s": 1.25, "Debye_mean_of_the_sound_speeds_in_km/s": 1.37, "highest_sound_speed_in_any_direction_in_km/s": 2.53, "lowest_sound_speed_in_any_direction_in_km/s": 1.05, "acoustic_impedance_of_a_polycrystal_in_MRayl": 9.4, "Debye_temperature_from_the_elastic_constants_in_K": 117, "least_lattice_thermal_conductivity_at_300_K_by_Cahill's_model_in_W/(m_K)": 0.22, "lattice_thermal_conductivity_at_300_K_by_Slack's_formula_in_W/(m_K)": 1.5}, "notes_on_the_results": {"notes": ["Sound, from the elastic constants by the DFT code's PBE: in a polycrystal 2.24 km/s lengthwise and 1.25 in shear, from a bulk modulus of 12.3 GPa, a shear modulus of 6.6 GPa and a density of 4.18 g/cm³. Its acoustic impedance is 9.4 MRayl.", "The three waves' speeds in km/s are 2.53, 1.05 and 1.05 along a. Over all directions they range from 1.05 to 2.53.", "Debye temperature: 117 K, from a mean speed of 1.37 km/s, which is over the single crystal's directions and weights the slowest waves most.", "Cahill's model gives 0.22 W/(m K) at 300 K for the conductivity that its lattice would have as a glass, which is roughly the least that it could have.", "Slack's formula gives 1.5 W/(m K) at 300 K, for 2 atoms in the primitive cell and a Grüneisen parameter of 1.61, which is only guessed from Poisson's ratio, 0.27. No scattering of phonons was calculated."]}, "run_times": {"this_calculation": ["PBE relaxation in a fixed cell for the elastic constants, 2 runs (2 atoms, 256 k-points, 1 step): 2 s each on 4 vCPUs (Intel Xeon)."]}}